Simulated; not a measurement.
{"formula": "SrSiO3", "space_group": "P2_1/c", "property": "point defect", "of": {"defect": "Mn on Sr's site", "site": ["Sr", "4e", 0.2565, 0.5907, 0.3404]}, "method": {"name": "HSE06 supercell at one k-point, with the atoms held where r²SCAN left them after a search in PBEsol, and corrected for its size", "program": "VASP 6.6.1, with our DFT code for the band gap and the permittivities, and pydefect 0.10.1 for the correction", "known_error": "Twelve levels of V to Ni in five semiconductors, none an oxide or halide, lay 0.2 eV too near the valence band on average and up to 0.75."}, "notes": ["Only the nearest neighbours are listed, so longer bonds may be left out.", "The remaining notes are on the crystal's structure and ground state.", "The measured crystal that matches it was made under high pressure, and may be only metastable at normal pressure.", "A real form can lie above another if it is made at high pressure or temperature. DFT can also misrank two forms, as r²SCAN puts rutile above anatase, and hcp Co above bcc.", "The gap in r²SCAN is typically 20 to 30% too narrow, by our tests."], "caution": "Some of these results are doubtful; see the notes after them.", "structure": {"cell": {"a": 7.476, "b": 6.079, "c": 13.487, "beta": 117}, "sites": [["Sr", "4e", 0.2151, 0.0994, 0.1256], ["Sr", "4e", 0.2565, 0.5907, 0.3404], ["Si", "4e", 0.1586, 0.0881, 0.4081], ["Si", "4e", 0.4505, 0.6498, 0.1183], ["O", "4e", 0.0122, 0.6163, 0.8529], ["O", "4e", 0.0564, 0.176, 0.8997], ["O", "4e", 0.3072, 0.0898, 0.3441], ["O", "4e", 0.318, 0.0596, 0.5422], ["O", "4e", 0.3979, 0.629, 0.5471], ["O", "4e", 0.4333, 0.6737, 0.2312]], "relaxed_in": "r²SCAN", "starting_structure": "a measured one from the Crystallography Open Database"}, "values": {"host_band_gap_eV": 6.51, "stable_charges": [1, 0, -2], "further_charges_may_be_stable": true, "transition_levels": [{"charges": "+1/0", "above_valence_band_eV": 1.38, "below_conduction_band_eV": 5.13}, {"charges": "0/-2", "above_valence_band_eV": 5.63, "below_conduction_band_eV": 0.88}]}, "ground_state": {"method": "r²SCAN", "program": "our DFT code", "energy_above_hull_meV_per_atom": 26, "magnetic_order": "none"}, "notes_on_the_results": {"notes": ["Charges from +3 to −3 were calculated, in a supercell of 80 atoms whose images lie 9.6 Å apart. There, at one mean-value k-point, away from Γ, VASP relaxed 47 defect structures with PBEsol, and then, with r²SCAN, the best at each charge that the defect held. A relaxation stops, often at its first step in the second functional, once it is predicted to gain under 4 meV more in the first or 8 meV in the second, and that gain is counted. One that runs out of steps may have up to 50 meV left. The size correction (after Kumagai and Oba) uses a static permittivity of 7.5 to 10.2 by axis. Of two sites it is on the one that is lowest at a charge of +3, by 0.90 eV in PBEsol. Its other charges were started only there, and on another site its levels may differ.", "VASP then ran HSE06 on seven of the defect's structures and on the perfect cell, with the atoms held. Those are the states that were stable in r²SCAN or might become so, with any other spin that lay lowest in PBEsol but that neither of the two could hold, and the hybrid hasn't tested any other charge. The valence-band top is the perfect cell's highest level, moved by r²SCAN's step from its k-point to the true top, and the gap of 6.5 eV is HSE06's by our DFT code.", "As the Fermi level rises through the gap, the defect's charge goes from +1 to 0, then −2. (+1/0) lies 1.38 eV above the valence-band top and 5.13 eV below the conduction-band bottom. (0/−2) lies 5.63 eV above the valence-band top and 0.88 eV below the conduction-band bottom. It takes more than one electron at once (negative U), and there the charge −1 lies 0.66 eV higher.", "Counting from the valence-band top, the study from r²SCAN's energies, in the same gap, has (+2/+1) at 0.41 eV; (+1/0) at 1.78 eV; (0/−2) at 5.58 eV.", "At a charge of +1, with four unpaired electrons and 97% of the atoms' spin on one Mn, it has 4 O at 1.89 to 2.07 Å, where Sr had 6 O at 2.44 to 2.77 Å (of which 2 O are now 2.82 to 3.39 Å away), and lies 0.7 Å off the site, and one O atom has moved 0.8 Å towards the defect's site. At a charge of 0, with five unpaired electrons and 97% of the atoms' spin on one Mn, it has 5 O at 2.10 to 2.49 Å, where Sr had 6 O at 2.44 to 2.77 Å (of which 1 O is now 3.22 Å away), and lies 0.4 Å off the site. At a charge of −2, with five unpaired electrons and 96% of the atoms' spin on one Mn, it has 3 O at 2.07 to 2.27 Å, where Sr had 6 O at 2.44 to 2.77 Å (of which 3 O are now 2.84 to 3.37 Å away), and lies 0.4 Å off the site, and one Si atom has moved 1.1 Å towards the defect's site.", "At a charge of +3 the run of a structure that isn't among the stable ones in r²SCAN didn't finish soundly, and is left out.", "At a charge of +3 at least one starting structure didn't settle, or rearranged the whole cell, and is left out. Where Mn has a partly filled d or f shell, its levels are less sure, since its structures and spins come from semilocal functionals, and a hybrid too can misplace such a shell. At a charge of +3 a state with four unpaired electrons lay lowest in PBEsol, but had some of its charge in a band. So the one that was kept, with two unpaired electrons, may be an excited state, and that charge more stable than it seems.", "HSE06 often makes so wide a gap too narrow, by a few tenths of an eV or, in the widest, by over 2 eV, so levels may lie further from one edge or both than is given, and one just inside the true gap may be missed.", "The remaining notes are on the crystal's structure and ground state.", "The crystal lies 26 meV per atom above another structure of this formula, a measured one (COD 2006166) in space group C2/c."]}, "run_times": {"this_property": ["Our DFT code, r²SCAN single point (40 atoms, 18 k-points): 12 s on 4 vCPUs (AMD EPYC 9R45).", "Our DFT code, HSE06 single point with band energies (40 atoms, 12 k-points, bands at 1 k-point): 93 s on 16 vCPUs (Intel Xeon).", "Our DFT code, r²SCAN single point with band energies (40 atoms, 36 k-points, bands at 4 k-points): 27 s on 4 vCPUs (Intel Xeon 6975P-C).", "Our DFT code, r²SCAN DFPT Γ-point phonons, permittivity and Born charges with their ground state (40 atoms, 18 k-points, further k-points of its own for the field's response): 2.2 min on 16 vCPUs (AMD EPYC).", "pydefect, finite-size charge corrections, 53 runs: 2 to 4 s each on 4 vCPUs, summing to 2.2 min.", "Its runs, timed or not, include those on the perfect crystal, and the semilocal search for the defect's structures."]}}